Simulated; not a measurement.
{"formula": "PdPt3S8", "space_group": "R-3m", "property": "refractive index and optical absorption", "method": {"name": "r²SCAN+rVV10 by independent particles, moved to HSE06's gap, without excitons, local fields, phonons or spin–orbit coupling", "program": "dft", "known_error": "In our tests on 54 crystals with direct gaps over 1.2 eV, it missed the refractive index measured below the gap by 3% on average, while Abbe numbers were about a quarter too high, and absorption near the edge was often only half the measured."}, "notes": ["Local fields would lower the index and the absorption most for light polarised perpendicular to its layers. In our tests on four layered semiconductors, that index less the one within the layers was 0.2 to 0.6 too high, so a large birefringence may be half the real one, and a small one many times too small or of the wrong sign. If p, d or f levels of Pt form a band edge, spin–orbit coupling mixes them, which can brighten a weak or forbidden transition, though not one that parity forbids, and can shrink the spread between polarisations.", "The onsets share the error of HSE06's gap. In our tests on nine compounds of Pd, Pt or Ir without moments, none an oxide, fluoride or chloride, HSE06 missed the measured gap by 0.3 eV on average, either way.", "Coordinates of k are in the reciprocal axes of the conventional cell."], "caution": "The crystal's structure or ground state is in some doubt; see the notes after the results.", "values": {"refractive_index_at_long_wavelengths": 3.54, "electronic_permittivity": 12.5, "refractive_index_at_589_nm": 4.32, "refractive_index_at_589_nm_by_polarisation": {"across c": 4.69, "along c": 3.46}, "birefringence_at_long_wavelengths": 0.599, "birefringence_at_589_nm": 1.227, "abbe_number": null, "onset_of_direct_absorption_at_1_per_μm_eV": 1.27, "onset_above_band_gap_eV": 0.29, "onset_of_direct_absorption_at_10_per_μm_eV": 1.82, "direct_absorption_at_589_nm_per_μm": 14, "efficiency_of_an_ideal_solar_cell_0.5_μm_thick_by_direct_absorption_percent": 22.6}, "structure": {"cell": {"a": 7.046, "c": 16.555}, "sites": [["Pd", "3a", 0, 0, 0], ["Pt", "9e", 0.5, 0, 0], ["S", "6c", 0, 0, 0.2581], ["S", "18h", 0.1662, 0.8338, 0.5913]], "relaxed_in": "r²SCAN+rVV10", "starting_structure": "a calculated one from the Alexandria database"}, "ground_state": {"method": "r²SCAN+rVV10", "program": "dft", "energy_above_hull_meV_per_atom": 34, "magnetic_order": "none"}, "notes_on_the_results": {"notes": ["Every transition is moved up by 0.59 eV, which makes the least direct gap 1.27 eV, as in HSE06. The band gap in HSE06 is 0.99 eV, and without phonons nothing is absorbed between the two.", "The transition across r²SCAN+rVV10's least direct gap, at the zone-boundary point k = (0, 0.5, 1), is weak: its Kane energy 2|p|²/m is 0.37 eV, as a mean over polarisations (0.00 across c and 1.1 along c). The first transition at that point whose mean Kane energy is 1 eV or more lies 0.56 eV higher.", "Some polarisation reaches 1 per μm at 1.27 eV, and at 1.54 eV all of them do, a spread of 0.27 eV. By axis, it is first reached at 1.54 eV across c and 1.27 eV along c.", "Up to 8 eV, the mean ε₂, smoothed, has peaks of 19 at 3.3 eV and 5.0 at 7.0 eV.", "Light of 589 nm lies above the direct gap, so the index there is the real part of a complex one, which we haven't tested and which can change fast with the wavelength. The mean index doesn't rise from 656 nm to 486, where it is 4.34 and 4.22, so it has no Abbe number.", "Sunlight (AM1.5G) offers 48.9 mA/cm² above the band gap of 0.99 eV, of which a film 500 nm thick on a mirror, with no reflection at its front, absorbs 35.5 by direct transitions. With only the radiative loss of a perfect absorber with that gap, a film's efficiency would be 22.6%.", "The remaining notes are on the crystal's structure and ground state.", "The crystal's relaxation began in space group C2/m with 12 atoms in the primitive cell, and ended within 0.03 Å of the higher symmetry of space group R-3m.", "At its size, the gap in r²SCAN+rVV10 is typically 20 to 40% too narrow, by our tests, and can be under half the real one."]}, "run_times": {"this_property": ["HSE06 single point with band energies (12 atoms, 4×4×4 k-mesh, bands at 4 k-points): 39 s on 16 vCPUs (AMD EPYC).", "HSE06 single point (12 atoms, 4×4×4 k-mesh): 63 s on 16 vCPUs (AMD EPYC).", "r²SCAN+rVV10 single point with independent-particle optics, 2 runs (12 atoms, 5×5×5 k-mesh): 37 s (1 k-point for the optics, 38 empty bands) and 14 min (67 empty bands) on 4 vCPUs (AMD EPYC).", "Together these used 85 vCPU-minutes."]}}